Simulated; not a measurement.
{"formula": "C15H10CsNO4", "space_group": "P2_1", "property": "band gap", "method": {"name": "HSE06, without phonons or spin–orbit coupling, but for the values that name the coupling", "program": "dft", "known_error": "In our tests on 150 semiconductors to which it gave 1 to 4 eV, HSE06 missed the measured gap by 0.3 eV on average, and was up to about 1 eV too narrow in ionic ones."}, "notes": ["Coordinates of k are in the reciprocal axes of the conventional cell."], "caution": "The crystal's structure or ground state is in some doubt; see the notes after the results.", "values": {"band_gap_eV": 2.86, "gap_type": "direct", "valence_top_at": "zone-boundary point k = (0.5, 0, −0.5)", "conduction_bottom_at": "zone-boundary point k = (0.5, 0, −0.5)", "least_direct_gap_eV": 2.86, "band_gap_with_spin_orbit_eV": 2.86}, "structure": {"cell": {"a": 8.489, "b": 6.575, "c": 11.203, "beta": 93.14}, "sites": [["Cs", "2a", 0.137, -0.0385, 0.0851], ["C", "2a", -0.0162, 0.6006, 0.388], ["C", "2a", 0.0172, 0.6098, 0.5119], ["C", "2a", 0.1022, 0.5626, 0.3117], ["C", "2a", 0.1692, 0.5778, 0.559], ["C", "2a", 0.203, 0.5812, 0.6887], ["C", "2a", 0.2476, 0.3832, 0.9175], ["C", "2a", 0.2599, 0.5394, 0.3565], ["C", "2a", 0.2928, 0.5434, 0.4823], ["C", "2a", 0.3853, 0.4933, 0.8589], ["C", "2a", 0.4377, 0.6891, 0.9199], ["C", "2a", 0.4285, 0.0099, 0.548], ["C", "2a", 0.4598, 0.0115, 0.6722], ["C", "2a", 0.3867, 0.5214, 0.2809], ["C", "2a", 0.4497, 0.5221, 0.5286], ["C", "2a", 0.4836, 0.512, 0.6581], ["O", "2a", 0.106, 0.6315, 0.7602], ["O", "2a", 0.2056, 0.4522, 0.0157], ["O", "2a", 0.1945, 0.2264, 0.8657], ["O", "2a", 0.3826, 0.9941, 0.2962], ["N", "2a", 0.3539, 0.5206, 0.7297], ["H", "2a", 0.0751, 0.14, 0.4272], ["H", "2a", 0.1348, 0.1252, 0.6498], ["H", "2a", 0.0747, 0.5507, 0.2163], ["H", "2a", 0.3486, 0.8073, 0.9051], ["H", "2a", 0.309, -0.0033, 0.5098], ["H", "2a", 0.3631, 0.0076, 0.7316], ["H", "2a", 0.4557, 0.6605, 0.0154], ["H", "2a", 0.3592, 0.5193, 0.1851], ["H", "2a", 0.4833, 0.3855, 0.8648], ["H", "2a", 0.5479, 0.7434, 0.8859]], "relaxed_in": "r²SCAN+rVV10", "starting_structure": "a measured one from the Crystallography Open Database"}, "ground_state": {"method": "r²SCAN+rVV10", "program": "dft", "energy_above_hull_meV_per_atom": 161, "band_gap_eV": 2.22, "magnetic_order": "none"}, "notes_on_the_results": {"notes": ["The valence bands are as high at the zone-boundary point k = (0.5, 0, 0), to within 0.01 eV.", "Spin–orbit coupling doesn't change the gap in r²SCAN on this structure, and so is taken not to change HSE06's.", "The remaining notes are on the crystal's structure and ground state.", "The crystal's relaxation moved far from the starting structure.", "Its volume ends 6% smaller and its cell's a ends 6% shorter than in the measured structure from which it began. The calculation leaves out thermal and zero-point expansion."]}, "run_times": {"this_property": ["HSE06 single point with band energies (62 atoms, 18 k-points, bands at 6 k-points): 72 s on 32 vCPUs (AMD EPYC).", "r²SCAN single point, 2 runs (62 atoms): 13 s (18 k-points) and 36 s (72 k-points) on 16 vCPUs (AMD EPYC).", "r²SCAN single point with band energies, 2 runs (62 atoms, 18 k-points): 41 s (bands at 44 k-points) and 48 s (bands at 68 k-points) on 16 vCPUs (AMD EPYC).", "r²SCAN+SOC single point with band energies (62 atoms, 18 k-points, with a search for the band edges over many further k-points): 3.0 min on 16 vCPUs (AMD EPYC).", "Together these used 2.1 vCPU-hours.", "Of these, the runs added for a study of the band edges with spin–orbit coupling (methods run: r²SCAN, r²SCAN+SOC) used 86 vCPU-minutes.", "A calculation may also rest on runs that weren't added for it."]}}